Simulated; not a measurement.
{"material": "amorphous ZrO₂", "defect": "electrons trapped by the film itself, singly and as a closed-shell pair", "method": "These results are calculated by density functional theory, in the hybrid HSE06 unless a key names another functional. The film is modelled by 6 periodic cells, with no surface, which were chosen from 12 for a low energy and a wide gap. First the learned potential PET-MAD-S 1.6 quenched them from the melt at about 70 K/ps, with springs to keep hot anions from pairing. r²SCAN then aged each by keeping whichever of over 100 local disturbances lowered it, and r²SCAN+rVV10 relaxed it to zero stress. Plain r²SCAN then relaxed its atoms once more. Each site is one cell, with the deepest trap that was found in it at each charge. A pair can lie elsewhere than a single carrier, or switch several bonds, so U needn't be one trap's. Our plane-wave PAW DFT code relaxed each charge at fixed volume and spin, first in r²SCAN (500 eV) from distorted starts and from the neighbouring charges' structures, and then in HSE06 (450 eV) from the best of those, at Γ. Spin–orbit coupling and zero-point motion are left out. Charged cells have Kumagai and Oba's correction, and vertical levels that of Gake et al., both in our own code, with the film's dielectric constants from perturbation theory in r²SCAN, at Γ in one to three of its cells.", "known_error": "In our tests, mostly on vacancies, H and main-group guests in oxides and nitrides, a site's thermodynamic level in HSE06 moved by 0.05 eV in VASP at the same structures (root mean square), by 0.2 in a cell four times as large, and by 0.2 with 60% more starts, which moved a mean of six sites by 0.1. Most hardly moved, and a few by 1 eV or more. Those starts moved HSE06's vertical levels by 0.4 eV, and formation energies in both HSE06 and r²SCAN by 0.2, apart from two sites in Si₃N₄. Where we compared them, HSE06's gaps of such cells lay from about 1.5 eV under measured ones (SiO₂ and AlN) to about 1 over (Nb₂O₅), so whether a level near an edge is in a real film's gap isn't settled.", "check_against_measurements": "In HSE06, eleven vertical levels in amorphous oxides were 0.9 eV from measured absorption, photoemission and detrapping energies (root mean square), which misses our bar of 0.6, though an absorption also has the attraction that these leave out. The error in a change was 1.2 eV, against 2.1 for predicting none. HSE06's thermodynamic levels in two silicate glasses failed against redox potentials in melts: under 80% of pairs were in order, and changes were worse than predicting none. A melt compensates each charge and these cells don't, and the errors follow the defect's charge, by about 1 eV for each unit.", "definitions": "A level is the Fermi level at which two relaxed charges are equal in energy, whatever barrier lies between them. A vertical level keeps the atoms of its first charge, and has no attraction between electron and hole. Each method's edges are its own highest filled and lowest empty levels of the same cell with nothing added. They can be tail states, and they and the film's own traps can lie on the miscoordinated atoms that a fast quench leaves. U is the level at which a charge gains an electron less that at which it loses one. A carrier counts as spread if under about half of it lies in a sphere of 15 atoms' volume. So small a cell can't hold a shallow, hydrogen-like state. A state with no unpaired electron is spin-restricted. Each method has its own state of each charge, which is the lowest that it found, except that one with a spread carrier has to be 0.7 eV lower to count. Charges that weren't tried can be lower, as the film itself can trap further carriers. A bond is any contact within 0.45 Å of the covalent radii's sum that no third atom bridges at over 80°. An atom's spin or share is that in its Voronoi cell.", "charges_tried": ["0", "−1", "−2"], "site": "4 of 6", "the_host_cells_atoms_by_number_of_bonds_in_r2scan": {"O": {"2": 1, "3": 39, "4": 31, "5": 1}, "Zr": {"5": 1, "6": 10, "7": 18, "8": 6, "9": 1}}, "structure_before_relaxing_made_from_the_r2scan_host": {"lattice_angstrom": [[11.041, -0.107, 0.122], [-0.105, 10.782, 0.028], [0.122, 0.026, 10.953]], "positions_angstrom": {"O1": [5.51, 8.08, 8.32], "O2": [8.86, 9.59, 6.84], "O3": [7.61, 2.28, 3.08], "O4": [1.16, 2.98, 8.62], "O5": [11.15, 0.5, 3.02], "O6": [10.38, 8.75, 3.16], "O7": [1.52, 3.02, 2.98], "O8": [6.47, 6.99, 5.69], "O9": [3.62, 4.67, 4.07], "O10": [1.68, 5.75, 6.64], "O11": [10.13, 2.62, 3.97], "O12": [0.01, 10.02, 5.31], "O13": [8.97, 2.96, 6.81], "O14": [3.44, 6.19, 1.74], "O15": [5.95, 10.81, 1.0], "O16": [10.96, 1.45, 0.61], "O17": [1.36, 7.7, 2.43], "O18": [6.65, 10.37, 7.87], "O19": [3.98, 9.47, 10.57], "O20": [6.3, 4.5, 7.44], "O21": [0.98, 7.93, 10.6], "O22": [0.72, 5.46, 1.34], "O23": [4.55, 5.43, 10.55], "O24": [4.47, 9.23, 6.11], "O25": [5.47, 8.26, 1.84], "O26": [9.02, 11.32, 9.09], "O27": [6.74, 1.75, 6.03], "O28": [7.2, 5.17, 1.77], "O29": [3.93, 6.95, 5.13], "O30": [5.68, 6.32, 3.46], "O31": [2.52, 0.99, 10.52], "O32": [7.64, -1.32, 10.39], "O33": [5.76, 2.84, 0.75], "O34": [9.82, 8.29, 8.94], "O35": [1.56, 7.88, 5.03], "O36": [2.75, 9.08, 8.3], "O37": [1.91, 10.08, 1.52], "O38": [4.08, 3.5, 6.29], "O39": [7.22, 4.72, 9.86], "O40": [0.88, 5.55, 4.19], "O41": [8.94, 8.22, 0.98], "O42": [7.56, 8.13, 3.37], "O43": [6.88, 9.59, 5.28], "O44": [6.84, 4.45, 4.73], "O45": [9.06, 0.79, 5.12], "O46": [0.67, 7.89, 7.31], "O47": [8.34, 10.53, 2.71], "O48": [5.5, -0.41, 3.36], "O49": [9.83, 6.15, 10.54], "O50": [5.21, 0.97, 9.47], "O51": [3.99, 3.34, 8.91], "O52": [4.86, 1.91, 4.15], "O53": [9.47, 3.35, 9.7], "O54": [9.57, 6.08, 2.7], "O55": [1.84, 5.56, 9.3], "O56": [7.26, 2.23, 8.6], "O57": [9.19, 7.46, 5.36], "O58": [6.47, 7.07, 10.67], "O59": [8.13, 1.59, 0.54], "O60": [2.18, 0.72, 4.27], "O61": [10.13, 5.5, 7.65], "O62": [3.83, 1.21, 1.72], "O63": [4.37, 0.84, 7.04], "O64": [9.39, 4.86, 4.84], "O65": [3.43, 8.74, 3.34], "O66": [2.5, 3.34, 0.59], "O67": [1.54, 2.87, 5.88], "O68": [10.7, 0.94, 7.19], "O69": [9.55, 3.51, 1.63], "O70": [7.68, 6.7, 8.24], "O71": [0.52, 10.59, 9.18], "O72": [4.08, 5.98, 7.49], "Zr73": [10.72, 9.62, 7.65], "Zr74": [2.8, 7.58, 6.77], "Zr75": [7.3, 9.25, 1.59], "Zr76": [3.0, 2.78, 4.47], "Zr77": [8.45, 4.33, 8.25], "Zr78": [0.15, 6.69, 9.0], "Zr79": [5.44, 2.51, 7.7], "Zr80": [7.26, 0.61, 10.04], "Zr81": [8.38, 7.53, 10.12], "Zr82": [1.66, 1.44, 1.62], "Zr83": [7.89, 3.7, 0.48], "Zr84": [10.78, 4.38, 3.03], "Zr85": [10.85, 1.71, 9.5], "Zr86": [5.32, 11.05, 5.41], "Zr87": [4.04, 9.83, 1.67], "Zr88": [5.87, 1.57, 2.38], "Zr89": [5.1, 5.24, 5.52], "Zr90": [5.41, 8.26, 4.19], "Zr91": [10.85, 6.29, 5.84], "Zr92": [1.23, 9.45, 3.61], "Zr93": [1.96, 9.71, 10.28], "Zr94": [7.88, 6.15, 3.91], "Zr95": [2.4, 4.1, 7.58], "Zr96": [9.0, 9.47, 4.52], "Zr97": [2.4, 5.25, 0.23], "Zr98": [5.48, 6.19, 1.32], "Zr99": [2.59, 6.54, 3.58], "Zr100": [8.26, 3.01, 4.91], "Zr101": [0.26, 1.38, 5.06], "Zr102": [9.49, 1.45, 2.2], "Zr103": [7.15, 8.35, 7.05], "Zr104": [4.1, 2.28, 10.67], "Zr105": [10.69, 7.28, 1.55], "Zr106": [8.44, 0.9, 7.16], "Zr107": [4.62, 9.93, 8.41], "Zr108": [5.67, 6.0, 8.92]}}, "gap_in_hse06_ev": 4.98, "gap_in_r2scan_ev": 3.82, "levels": [{"charges": "0/−1", "above_valence_edge_in_hse06_ev": 4.42, "below_conduction_edge_in_hse06_ev": 0.56, "above_valence_edge_in_r2scan_ev": 3.6}, {"charges": "−1/−2", "above_valence_edge_in_hse06_ev": 4.78, "below_conduction_edge_in_hse06_ev": 0.2, "above_valence_edge_in_r2scan_ev": 3.93}, {"charges": "0/−2", "above_valence_edge_in_hse06_ev": 4.6, "below_conduction_edge_in_hse06_ev": 0.38, "above_valence_edge_in_r2scan_ev": 3.77}], "vertical_levels": [{"from_charge": "−1", "to_charge": "0", "above_valence_edge_in_hse06_ev": 3.34, "below_conduction_edge_in_hse06_ev": 1.63}, {"from_charge": "−2", "to_charge": "−1", "above_valence_edge_in_hse06_ev": 4.04, "below_conduction_edge_in_hse06_ev": 0.94}], "u_by_charge_in_hse06_ev": {"−1": 0.36}, "states_in_hse06": [{"charge": "0", "unpaired_electrons": 0, "lowest_of_the_charges_tried_at_fermi_levels": "below 4.42 eV", "unpaired_electrons_tried_in_either_method": [0], "starts": {"HSE06": 1, "r²SCAN": 3}, "largest_force_ev_per_angstrom": 0.03}, {"charge": "−1", "unpaired_electrons": 1, "carriers": "bound", "lowest_of_the_charges_tried_at_fermi_levels": "above 4.42 eV and below 4.78 eV", "correction_included_in_hse06_ev": 0.07, "atoms_with_most_spin": [{"atom": "Zr107", "spin": 0.38, "bonds": "O at 2.07, O at 2.10, O at 2.17, O at 2.23, O at 2.26, O at 2.37, O at 2.39 Å"}, {"atom": "Zr93", "spin": 0.28, "bonds": "O at 2.03, O at 2.04, O at 2.13, O at 2.14, O at 2.23, O at 2.34 Å"}], "other_minima": [{"uncorrected_energy_over_this_in_hse06_ev": 0.11, "unpaired_electrons": 1}, {"uncorrected_energy_over_this_in_hse06_ev": 0.21, "unpaired_electrons": 1}, {"uncorrected_energy_over_this_in_hse06_ev": 0.36, "unpaired_electrons": 1}], "unpaired_electrons_tried_in_either_method": [1], "starts": {"HSE06": 6, "r²SCAN": 12}, "largest_force_ev_per_angstrom": 0.009, "relaxed_positions_of_atoms_that_moved_over_0.15_angstrom": {"O24": [4.63, 9.25, 6.12], "O36": [2.7, 8.91, 8.26], "O70": [7.63, 6.88, 8.24], "Zr103": [6.96, 8.47, 7.07]}}, {"charge": "−2", "unpaired_electrons": 0, "carriers": "bound", "lowest_of_the_charges_tried_at_fermi_levels": "above 4.78 eV", "correction_included_in_hse06_ev": 0.28, "trapped_pairs": [{"what": "a pair of electrons", "mainly_on": [{"atom": "Zr107", "share": 0.31, "bonds": "O at 2.10, O at 2.12, O at 2.18, O at 2.29, O at 2.35, O at 2.37, O at 2.45 Å"}, {"atom": "Zr93", "share": 0.28, "bonds": "O at 2.06, O at 2.06, O at 2.14, O at 2.21, O at 2.28, O at 2.43 Å"}]}], "unpaired_electrons_tried_in_either_method": [0], "starts": {"HSE06": 1, "r²SCAN": 18}, "largest_force_ev_per_angstrom": 0.023, "relaxed_positions_of_atoms_that_moved_over_0.15_angstrom": {"O1": [5.35, 8.08, 8.38], "O18": [6.67, 10.46, 8.0], "O21": [1.12, 7.74, 10.61], "O24": [4.68, 9.25, 6.08], "O31": [2.38, 1.06, 10.61], "O34": [9.95, 8.33, 9.05], "O36": [2.63, 8.88, 8.22], "O46": [0.56, 7.77, 7.24], "O70": [7.6, 6.96, 8.25], "Zr74": [2.74, 7.43, 6.78], "Zr93": [2.08, 9.76, 10.17], "Zr103": [6.89, 8.52, 7.08], "Zr107": [4.41, 9.98, 8.4]}}]}